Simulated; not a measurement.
{"material": "amorphous SiO₂/largely crystalline HfO₂ with an oxide layer of 75% V and 25% Dy", "family": "dipole layers between amorphous silica and largely crystalline hafnia", "design": {"dopant": "V", "codopant": "Dy", "share": 25}, "added_cations_1e14_per_cm2": {"Dy": 1.81, "V": 5.44}, "method": "Learned potentials made this structure. NEP89 quenched the two films, and PET-MAD relaxed them, and then, with every mass set to 25 u, melted the middle of the stack at 5000 K, held it at 3200 K for 4.5 ps, cooled it to 1400 K in 9 ps and then to 100 K, and relaxed it. r²SCAN in our DFT code at 500 eV (PAW, Γ point, dipole correction) then relaxed it for up to 12 steps, towards 0.12 eV/Å. Atoms tagged 0 stayed where the potentials put them, and those tagged 2 moved as one body. The undoped stacks' and crystalline oxides' values were calculated beforehand in our DFT code, with the same PAW files. A threshold shift is the vacuum step of a blank, which is the same stack with a layer of HfO₂, less this stack's. The learned potential is poor for open 4f shells, so it melted Y in place of Dy, and only the DFT relaxation tells the two apart. There Dy is trivalent, with its 4f electrons held in the core, so their levels are left out of the gap.", "check_against_measurements": "This method missed its check: for six elements, differences between mean shifts were 0.32 V off, where 0.25 was allowed and predicting no change gives 0.44. That supports a large change's direction, and not its size. The other quantities are unchecked. Measured with Dy alone, in other stacks: about −0.25 V from a 1 nm cap, of which an unknown share reached the interface (Van Elshocht et al., Journal of Vacuum Science and Technology B 27, 209, 2009). No measured shift was compared for V.", "limits": "There is no silicon channel, gate metal or fixed charge, and the layer was put at the interface by hand. The potentials have no explicit long-range electrostatics. PET-MAD's energies favour large dipoles more than r²SCAN's do, so it probably exaggerates differences between layers. The slab's free faces can set its gap. The melt's height is fixed by an assumed volume for each oxide, which the added thickness mostly repeats.", "note": "This is one small glass. Its step scatters from glass to glass by 0.6 to 1.2 V, depending on the layer, so only the mean of many is a prediction. A state's shares are as our DFT code divides it among the atoms, and another division would give other shares.", "caution": "Some of these results are doubtful; see the notes after them.", "zero_of_the_shifts": "The blank only adds HfO₂ to HfO₂, which should shift nothing, yet its vacuum step lies 0.26 ± 0.05 V from that of the stack with no layer, for an unknown cause. So the zero of these shifts is unsure by about that much, and those from the blank were mostly more negative than the measured ones. This layer's mean shift is negative from the blank and positive from the stack with no layer, so the calculation doesn't show which way it moves a threshold.", "threshold_shift_of_all_cells_V": {"mean": -0.246, "standard_error": 0.07, "cells": 124, "mean_from_the_stack_with_no_layer": 0.017}, "r2SCAN": {"vacuum_step_hafnia_less_silica_eV": -1.29, "slab_gap_eV": 2.045, "highest_filled_state_shares": {"O": 0.95, "Si": 0.0, "Hf": 0.05, "Dy": 0.0, "V": 0.0}, "lowest_empty_state_shares": {"O": 0.26, "Si": 0.0, "Hf": 0.02, "Dy": 0.0, "V": 0.72}, "threshold_shift_V": 0.374, "largest_force_left_eV_per_angstrom": 0.152, "dopants": {"Dy": {"effective_coordination_number": 4.62, "oxygen_bond_angstrom": 2.224, "share_of_its_oxygens_on_Si": 0.33, "share_of_its_oxygens_on_Hf": 0.44}, "V": {"effective_coordination_number": 3.78, "oxygen_bond_angstrom": 1.718, "share_of_its_oxygens_on_Si": 0.05, "share_of_its_oxygens_on_Hf": 0.68}}, "Si_O_Si_bridges": 44, "oxygens_on_one_Si": 8, "O_O_bonds": 0}, "structure_from_the_learned_potentials": {"cell_angstrom": [10.5, 10.5, 30.0], "elements": "O O O O O O O O O O Si O O Si O Si O Si Si Si O O Si O Si Si O O O O O O O O O Si Si Si Si O O O O Si Si Si Si O O O O O O Si O Si Si Si O Si Si O O O Si O O O O O O O O O Hf O O Hf O O O O Hf Hf O Hf Hf O O O O O O O Hf Hf Hf O O O Hf O O O O Hf O O O O O Hf Hf O O O O Hf O O O Hf Hf O O Hf Hf O O O Hf O Hf O O Hf Hf O Hf O Hf O O O O O O O O Dy O O V O V V O O O O O Dy O V O O V O O V", "tags": "11111101011001100110110011000111111010000000110010101101010001010100000021221212222211112112111112211221111222121222221121212211222221111121221111111111111111111111111111", "positions_angstrom": [[1.892, 4.168, 11.278], [2.594, 8.48, 14.157], [9.548, 9.416, 11.084], [1.142, 0.45, 10.142], [9.938, 5.083, 11.149], [0.29, 3.464, 13.163], [4.453, 9.65, 6.824], [6.612, 8.669, 17.913], [8.537, 1.467, 6.376], [8.444, 7.087, 10.545], [2.93, 5.294, 11.772], [7.376, 3.233, 5.063], [0.946, 4.693, 7.065], [5.546, 4.35, 12.754], [5.898, 0.499, 10.836], [6.876, 3.673, 8.986], [5.668, 2.308, 6.588], [5.734, 1.485, 12.175], [0.386, 1.744, 9.544], [7.638, 4.477, 6.104], [7.562, 4.665, 10.045], [7.03, 2.104, 9.319], [7.037, 1.801, 5.848], [3.736, 7.984, 8.883], [10.198, 3.202, 14.645], [0.458, 9.476, 10.222], [4.227, 7.091, 6.477], [0.634, 2.072, 6.656], [2.06, 8.692, 6.958], [9.827, 7.476, 12.857], [3.979, 4.748, 12.913], [3.775, 5.831, 10.458], [7.016, 1.583, 13.236], [8.603, 3.418, 14.504], [3.099, 5.178, 17.013], [10.15, 5.696, 7.088], [8.863, 8.092, 11.74], [1.544, 3.213, 7.394], [5.978, 0.838, 9.235], [6.539, 0.26, 5.471], [0.088, 8.867, 8.79], [5.784, 6.479, 8.453], [7.687, 3.846, 7.602], [4.573, 2.698, 7.714], [6.039, 7.387, 12.309], [4.698, 6.929, 9.649], [0.469, 8.68, 7.208], [9.09, 5.178, 5.963], [5.463, 7.721, 10.843], [5.279, 3.87, 8.628], [4.496, 0.904, 12.993], [10.352, 9.984, 6.432], [10.223, 2.568, 10.756], [7.176, 2.66, 14.48], [9.738, 0.863, 8.563], [0.338, 3.82, 11.607], [5.798, 6.813, 6.846], [8.88, 5.616, 10.057], [4.536, 1.378, 8.67], [9.944, 0.983, 6.962], [3.575, 8.362, 7.294], [6.087, 3.845, 14.179], [6.461, 5.6, 6.017], [4.61, 3.336, 19.037], [6.073, 9.755, 6.687], [5.618, 3.094, 11.706], [9.519, 5.755, 8.582], [6.605, 8.215, 6.536], [3.15, 3.108, 7.053], [6.627, 10.364, 8.103], [1.504, 2.949, 8.982], [10.481, 7.232, 6.691], [4.612, 1.343, 23.12], [7.271, 3.062, 19.241], [1.109, 8.064, 24.509], [1.107, 9.318, 22.926], [4.885, 6.106, 18.895], [6.358, 5.479, 23.409], [7.917, 9.339, 20.118], [1.112, 6.592, 23.122], [6.358, 4.104, 24.879], [8.105, 9.32, 22.927], [9.859, 5.481, 23.409], [4.611, 2.812, 24.511], [6.417, 7.657, 21.525], [1.044, 6.355, 20.499], [8.202, 1.355, 20.292], [9.779, 5.662, 21.283], [8.108, 6.595, 23.119], [5.983, 9.86, 15.449], [5.942, 4.442, 17.11], [1.112, 4.066, 22.929], [7.959, 6.378, 19.616], [9.554, 2.854, 20.619], [1.016, 4.545, 17.576], [0.346, 10.009, 19.89], [4.671, 9.129, 18.039], [2.861, 1.665, 24.937], [2.858, 4.106, 24.888], [9.464, 0.384, 18.769], [1.26, 2.749, 20.977], [9.854, 1.666, 24.937], [2.861, 6.916, 24.937], [1.124, 7.05, 16.092], [4.249, 2.655, 16.453], [8.63, 4.504, 19.676], [2.594, 0.635, 15.91], [6.358, 9.356, 24.885], [8.109, 1.348, 23.111], [4.609, 6.594, 23.118], [0.854, 6.551, 18.506], [9.856, 0.23, 23.41], [5.117, 3.13, 21.062], [6.358, 6.913, 24.936], [9.859, 6.916, 24.935], [4.615, 9.319, 22.924], [4.606, 4.067, 22.928], [2.858, 0.23, 23.409], [1.607, 0.928, 20.275], [4.392, 0.678, 18.035], [1.108, 1.342, 23.126], [4.807, 6.86, 20.796], [4.61, 8.064, 24.509], [9.69, 0.317, 21.345], [2.859, 9.357, 24.878], [8.109, 2.814, 24.505], [6.056, 2.236, 17.679], [2.896, 6.13, 21.288], [8.109, 4.072, 22.923], [6.364, 1.663, 24.934], [8.108, 8.064, 24.51], [9.857, 4.107, 24.881], [6.361, 0.227, 23.409], [5.929, 5.01, 21.201], [0.57, 10.056, 13.412], [1.202, 8.116, 12.82], [8.341, 7.531, 21.093], [6.364, 1.511, 21.225], [1.109, 2.816, 24.514], [7.087, 0.635, 18.472], [2.86, 5.478, 23.414], [9.854, 9.357, 24.882], [9.329, 8.408, 17.922], [1.259, 4.378, 19.791], [7.41, 8.334, 12.498], [3.178, 2.819, 21.274], [4.126, 8.45, 19.758], [8.512, 9.948, 14.409], [10.351, 1.624, 15.081], [3.976, 10.038, 14.523], [10.455, 8.115, 20.65], [6.929, 2.029, 15.945], [0.517, 8.067, 17.333], [1.846, 2.64, 17.768], [4.563, 4.763, 17.95], [10.142, 10.42, 14.752], [0.501, 4.121, 15.685], [1.493, 9.092, 18.253], [9.608, 4.401, 18.054], [3.93, 8.243, 16.5], [1.55, 8.561, 10.967], [3.148, 6.706, 15.237], [7.472, 7.679, 15.438], [7.995, 9.524, 18.443], [0.139, 9.454, 16.023], [6.284, 5.777, 12.393], [3.102, 1.653, 17.118], [2.152, 6.348, 12.717], [5.33, 8.034, 13.629], [7.014, 8.88, 14.537]]}, "structure_after_r2SCAN": {"cell_angstrom": [10.5, 10.5, 30.0], "elements": "O O O O O O O O O O Si O O Si O Si O Si Si Si O O Si O Si Si O O O O O O O O O Si Si Si Si O O O O Si Si Si Si O O O O O O Si O Si Si Si O Si Si O O O Si O O O O O O O O O Hf O O Hf O O O O Hf Hf O Hf Hf O O O O O O O Hf Hf Hf O O O Hf O O O O Hf O O O O O Hf Hf O O O O Hf O O O Hf Hf O O Hf Hf O O O Hf O Hf O O Hf Hf O Hf O Hf O O O O O O O O Dy O O V O V V O O O O O Dy O V O O V O O V", "tags": "11111101011001100110110011000111111010000000110010101101010001010100000021221212222211112112111112211221111222121222221121212211222221111121221111111111111111111111111111", "positions_angstrom": [[1.948, 4.089, 11.263], [2.766, 8.436, 14.026], [9.548, 9.41, 11.065], [1.166, 0.434, 10.122], [9.999, 5.05, 11.122], [0.332, 3.381, 13.111], [4.453, 9.65, 6.824], [6.967, 8.076, 17.732], [8.537, 1.467, 6.376], [8.474, 7.053, 10.55], [2.961, 5.246, 11.726], [7.376, 3.233, 5.063], [0.946, 4.693, 7.065], [5.586, 4.277, 12.696], [5.938, 0.443, 10.809], [6.876, 3.673, 8.986], [5.668, 2.308, 6.588], [5.836, 1.426, 12.14], [0.398, 1.723, 9.527], [7.638, 4.477, 6.104], [7.592, 4.636, 10.05], [7.024, 2.105, 9.318], [7.037, 1.801, 5.848], [3.736, 7.984, 8.883], [10.235, 3.148, 14.587], [0.47, 9.465, 10.222], [4.227, 7.091, 6.477], [0.634, 2.072, 6.656], [2.06, 8.692, 6.958], [9.872, 7.466, 12.84], [4.042, 4.763, 12.881], [3.778, 5.786, 10.403], [7.198, 1.612, 13.068], [8.652, 3.439, 14.468], [3.236, 5.006, 16.742], [10.15, 5.696, 7.088], [8.906, 8.071, 11.724], [1.544, 3.213, 7.394], [5.978, 0.838, 9.235], [6.539, 0.26, 5.471], [0.088, 8.867, 8.79], [5.784, 6.479, 8.453], [7.687, 3.846, 7.602], [4.573, 2.698, 7.714], [6.093, 7.278, 12.295], [4.693, 6.917, 9.639], [0.469, 8.68, 7.208], [9.09, 5.178, 5.963], [5.447, 7.667, 10.873], [5.279, 3.87, 8.628], [4.712, 0.784, 13.061], [10.352, 9.984, 6.432], [10.221, 2.536, 10.732], [7.27, 2.615, 14.374], [9.738, 0.863, 8.563], [0.38, 3.77, 11.571], [5.798, 6.813, 6.846], [8.911, 5.585, 10.06], [4.536, 1.378, 8.67], [9.944, 0.983, 6.962], [3.575, 8.362, 7.294], [6.129, 3.76, 14.113], [6.461, 5.6, 6.017], [4.765, 3.023, 18.835], [6.073, 9.755, 6.687], [5.582, 3.018, 11.661], [9.519, 5.755, 8.582], [6.605, 8.215, 6.536], [3.15, 3.108, 7.053], [6.627, 10.364, 8.103], [1.504, 2.949, 8.982], [10.481, 7.232, 6.691], [4.761, 1.024, 22.904], [7.474, 2.63, 18.96], [1.259, 7.745, 24.293], [1.256, 8.999, 22.71], [4.884, 5.72, 18.75], [6.508, 5.161, 23.193], [8.013, 9.075, 19.967], [1.261, 6.274, 22.906], [6.507, 3.786, 24.663], [8.255, 9.001, 22.71], [10.009, 5.162, 23.193], [4.761, 2.494, 24.295], [6.579, 7.301, 21.416], [1.181, 6.133, 20.329], [8.377, 1.128, 20.258], [9.904, 5.416, 21.067], [8.258, 6.276, 22.903], [6.165, 9.595, 15.538], [6.126, 4.236, 16.974], [1.262, 3.748, 22.713], [8.05, 6.137, 19.436], [9.656, 2.654, 20.519], [1.164, 4.404, 17.437], [0.326, 9.761, 19.518], [5.137, 9.008, 17.772], [3.011, 1.346, 24.721], [3.008, 3.787, 24.672], [9.333, 0.294, 18.612], [1.367, 2.476, 20.712], [10.004, 1.347, 24.72], [3.011, 6.597, 24.721], [1.382, 7.009, 15.844], [4.373, 2.559, 16.308], [8.652, 4.25, 19.522], [2.627, 0.632, 15.638], [6.508, 9.037, 24.668], [8.259, 1.029, 22.895], [4.759, 6.276, 22.902], [1.074, 6.389, 18.298], [10.006, -0.089, 23.194], [5.199, 2.816, 20.853], [6.508, 6.595, 24.72], [10.009, 6.597, 24.719], [4.765, 9.0, 22.708], [4.756, 3.749, 22.712], [3.008, -0.089, 23.193], [1.568, 0.731, 19.819], [4.411, 0.478, 17.739], [1.258, 1.024, 22.91], [4.979, 6.614, 20.571], [4.76, 7.745, 24.293], [9.88, 0.023, 21.137], [3.009, 9.038, 24.662], [8.259, 2.495, 24.289], [6.154, 1.94, 17.5], [3.047, 5.963, 21.081], [8.259, 3.753, 22.707], [6.513, 1.344, 24.718], [8.258, 7.746, 24.294], [10.007, 3.789, 24.664], [6.511, -0.091, 23.192], [6.108, 4.659, 20.956], [0.638, 10.045, 13.313], [1.267, 8.083, 12.819], [8.486, 7.261, 20.921], [6.47, 1.231, 21.023], [1.259, 2.497, 24.297], [6.849, 0.044, 18.107], [3.01, 5.159, 23.198], [10.004, 9.038, 24.666], [9.671, 8.366, 17.916], [1.453, 4.173, 19.631], [7.435, 8.268, 12.475], [3.273, 2.436, 21.092], [4.61, 8.256, 19.474], [8.584, 9.88, 14.318], [10.344, 1.575, 15.044], [4.14, 9.914, 14.563], [10.606, 7.887, 20.434], [7.023, 1.84, 15.762], [0.785, 7.885, 17.165], [1.952, 2.509, 17.597], [4.664, 4.452, 17.692], [10.225, 10.366, 14.673], [0.566, 4.075, 15.586], [1.763, 8.91, 18.041], [9.772, 4.245, 18.008], [4.155, 8.137, 16.342], [1.553, 8.537, 10.963], [3.435, 6.613, 15.016], [7.81, 7.515, 15.301], [8.078, 9.211, 18.281], [0.255, 9.348, 15.876], [6.367, 5.673, 12.311], [3.18, 1.531, 16.91], [2.177, 6.297, 12.654], [5.429, 7.797, 13.689], [7.199, 8.717, 14.502]]}, "notes_on_the_results": {"known_limit": "Where our DFT code holds a lanthanide's 4f shell in the core, it uses pslibrary's PAW files with an added f projector. That projector was set by agreement with VASP, so a repeat in VASP isn't wholly independent. "}, "run_times": ["melt and quench of 2 cells with the learned potential PET-MAD, 64 runs (170 atoms): 2,067 to 5,485 s each on 4 vCPUs (AMD EPYC, Intel Xeon).", "r²SCAN relaxation in our DFT code, 127 runs (170 atoms): 118 to 1,572 s each on 16 vCPUs (AMD EPYC, Intel Xeon).", "HSE06 single point in our DFT code, 4 runs (170 atoms): 917 to 1,765 s each on 16 vCPUs (AMD EPYC, Intel Xeon)."]}